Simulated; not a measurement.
{"formula": "CaY3Mg4", "space_group": "P4/mmm", "property": "magnetic moments under pressure", "method": {"name": "r²SCAN, from cells of slightly less and more volume with the shape and atoms relaxed, at 0 K", "program": "dft", "known_error": "In our tests of r²SCAN on three strongly magnetic metals, the net moment's fall with pressure was within 12% of the measured one in two of them, but three times too small in YFe₂, and in 29 crystals whose d ln m/d ln V was 1 or more, another meta-GGA found no magnetic order in half, and typically differed by a factor of two in the rest."}, "caution": "The crystal's structure or ground state is in some doubt; see the notes after the results.", "structure": {"cell": {"a": 5.437, "c": 7.717}, "sites": [["Ca", "1a", 0, 0, 0], ["Y", "1b", 0, 0, 0.5], ["Y", "1c", 0.5, 0.5, 0], ["Y", "1d", 0.5, 0.5, 0.5], ["Mg", "4i", 0, 0.5, 0.2555]], "relaxed_in": "r²SCAN", "starting_structure": "a calculated one from the Alexandria database"}, "values": {"log_moment_slope_with_log_volume": -0.19, "hydrostatic_bulk_modulus_GPa": 39.6}, "ground_state": {"method": "r²SCAN", "program": "dft", "energy_above_hull_meV_per_atom": 12, "magnetic_order": "ferromagnetic", "kind_of_order_is_decided_in_this_method": false}, "notes_on_the_results": {"notes": ["With 2% less and more volume (steps of 0.02 in ln V), and the shape and atoms relaxed, in the same magnetic order, the pressure changes by +0.82 and −0.76 GPa, which is a bulk modulus of 39.6 GPa. Each 1% of volume changes a by 0.34% and c by 0.33%.", "The integral of the spin density's size, which is 0.13 μB per atom, changes by +0.45% when squeezed and by −0.32% when stretched, so d ln m/d ln V is −0.19. The net moment changes by −0.011 and +0.010 μB per formula unit.", "The remaining notes are on the crystal's structure and ground state.", "The magnetic order is undecided, since a rougher run with opposed spins, which are slight within the atomic spheres, ended near or below parallel spins and wasn't followed up. DFT often gives a metal weak moments that the real one lacks, so this one's may not be real."]}, "run_times": {"this_property": ["r²SCAN relaxation in a fixed cell, 7 runs (8 atoms, 392 k-points, spin-polarised): from 13 s to 23 s (both of those: 1 step) on 16 vCPUs (AMD EPYC), summing to 2.0 min."]}}